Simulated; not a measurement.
{"reaction": "[MoO₂(OH)₂(H₂O)] + Cl⁻ + H⁺ ⇌ [MoO₂Cl(OH)(H₂O)₂]", "what": "Exchange of hydroxide, oxide or water for Cl⁻, and a proton, to give Mo(VI) with 1 × chloride, at a net charge of 0", "ligand": {"name": "chloride", "as_a_neutral_molecule": "HCl", "SMILES_without_its_movable_protons,_and_with_its_donors_numbered": "[Cl-:1]"}, "about": "An equilibrium in water at 25 °C and infinite dilution, of the sort that decides what wet etches, cleans and polishes dissolve and keep in solution. A complex here has one central atom, and is given in its lowest form found, with whatever number of bound waters that has. Ions and ligands are crossed to fill series, so many of these species would really precipitate, polymerise or react further, or form too slowly to be seen, and none of that is considered.", "series": ["Exchange of hydroxide, oxide or water for Cl⁻, and a proton, to give M(VI) with 1 × chloride, at a net charge of 0", "Exchange of hydroxide, oxide or water for L, with a charge of −1, and a proton, to give Mo(VI) with 1 × L, at a net charge of 0", "Exchange of hydroxide, oxide or water for Cl⁻, and a proton, to give Mo(VI) with n × chloride, at a net charge of 0", "Exchange of hydroxide, oxide or water for Cl⁻, and a proton, to give Mo(VI) with 1 × chloride, at a net charge of q"], "method": {"solvent": "There are two models of the water, both inside a continuum. The fuller one gives each solute 12 explicit outer waters, beyond any that are bound to its centre. The other has no outer waters. The continuum has no hydrogen bonds, and hydrates small or highly charged ions too weakly, so without outer waters a reaction that neutralises charge is often too favourable by many powers of ten.", "structures": "The learned potential OrbMol-v2, with a cheap continuum and corrections from DFT, searched the number of bound waters, the donors, the protons' places, the shape and the conformation. The lowest forms were then relaxed in B3LYP-D4 by PySCF, in C-PCM water with SMD's radii, with def2-SVP on H to F, def2-TZVP on heavier atoms (less the main groups' f functions), and diffuse functions on N, chalcogens and halogens. They were ranked by their free energy in ωB97M-V, the main method, less 8 kJ/mol for each bound water, which is our estimate of its gain from outer waters. The lowest was given outer waters, as were any close second and any likely form with one or two more bound waters, which may last only among outer ones. The lowest of those was then taken, by that method and the potential's vibrations, or by DFT's own where those were in doubt. It's used in every method. The model with no outer waters uses the form from which that cluster was begun, which needn't be its own lowest. Except under its clusters, a species is described below as it is with no outer waters.", "outer_waters": "The learned potential searched about 250 arrangements of the outer waters on that form, and B3LYP-D4 relaxed the whole of the likeliest cluster in which the solute keeps its protons and ligands. Its vibrations are from one-sided differences of DFT's forces, less the potential's estimate of their anharmonic error. A solute X has the chemical potential of X(H₂O)₁₂, less that of (H₂O)₁₂ at a twelfth of the liquid's concentration. One minimum so stands for the liquid's many arrangements. Bound waters may come off as it relaxes, which leaves more than 12 outer ones, and those further ones are subtracted at water's own chemical potential. The solute's conformation isn't searched again among the waters, so it may keep an inner hydrogen bond that they would really open. A free ligand, or an ion with only water's ligands, usually has the mean of two or three independent searches. Any CCSD(T) value with outer waters is ωB97M-V's, plus what CCSD(T) changes in the reaction without them, in which each proton is for this counted as H₃O⁺ less H₂O. There is none if a species has another form among the waters.", "free_energies": "All methods share the terms for nuclear motion: a rigid rotor with B3LYP-D4's unscaled harmonic vibrations, from differences of its forces, with Grimme's free-rotor entropy for modes under about 100 cm⁻¹. Small imaginary wavenumbers, which waters' nearly free turns often give, count as real. The terms include the spin's multiplicity and the symmetry number, which for a complex and its clusters is that of its donors on the nearest ideal polyhedron, halved if it's chiral and its ligand isn't. A linear complex has the whole molecule's, if that is larger. Other forms, conformers and orbital degeneracy aren't counted. Solutes are at 1 mol/L, and water is the pure liquid.", "stand_ins": "So it searched again, with a closed-shell element standing in for the centre, for the outer waters of [MoO₂(OH)₂(H₂O)], and for the outer waters of [MoO₂Cl(OH)(H₂O)₂]. DFT relaxed both results with the real element, and the second was taken if it was clearly lower or a new form.", "energies": "Final energies are single points by PySCF, in the def2-TZVPD basis with density fitting, in SMD's continuum of water at 25 °C, with SMD18's radii for Br and I and at least 2 Å for each metal. Elements past Kr have def2's scalar-relativistic core potentials, and there is no other relativity, no spin–orbit coupling and no counterpoise correction. The second continuum is C-PCM, with 1.2 times the van der Waals radii (1.32 Å for H, and at least 2.4 Å for metals) and no surface tensions. The values in a vacuum are on the same structures. There most ions with two or more negative charges don't bind their last electrons, which only the basis holds in. CCSD(T) is a composite estimate of its basis limit in a vacuum, with ωB97M-V's solvation energy added: Hartree–Fock in quadruple zeta, MP2's correlation extrapolated from triple and quadruple zeta (both by PySCF), and Psi4's DLPNO-CCSD(T) less its local MP2 in triple zeta, with its normal cut-offs, but for a tight one on pairs and looser ones on triples. The bases are jun-cc-pV(n+d)Z for H, B to F and Al to Cl, cc-pwCVnZ for the d block, and aug-cc-pwCVnZ less its highest diffuse shell for the heavier p block, with core potentials from Cu on. The d block's outer cores and the heavier p block's d shells are correlated, and other cores are frozen. On 14 small reactions of ours, the local approximation was 0.014 eV (0.6% of their mean size) from canonical CCSD(T) on average, and at most 0.04 eV (3%), and bound every complex a little too weakly. The local approximation can err more for a metal's oxo ions than for other species. On seven such reactions it was within 0.04 eV of canonical CCSD(T) for four, and off by 1.0, 2.2 and 2.3 powers of ten for the rest, the last being for HMnO₄'s pKa with no outer waters, which it puts at −2.0 against the canonical −4.3 (about 50% off).", "water": "With outer waters, a water molecule's chemical potential is the step from (H₂O)₁₂ to (H₂O)₁₃, by the means of about 16 searches of each. Without them, it's that of one molecule in the continuum, at 55.34 mol/L.", "protons": "With outer waters, the proton's chemical potential is calculated, as the step from (H₂O)₁₂ to H⁺(H₂O)₁₂. Without them it isn't calculated: its hydration free energy is −1112.5 kJ/mol, which Tissandier and colleagues derived from measurements (as given by Kelly, Cramer and Truhlar, J. Phys. Chem. B 111, 408).", "properties": "Charges, spins and Wiberg's bond orders are of ωB97M-V's orbitals in SMD, in intrinsic atomic orbitals that are built on the free atoms' Hartree–Fock orbitals. The frontier levels are that calculation's too, where the lowest empty one is often a diffuse state, and the dipole is about the centre of mass.", "tests": "Of 464 species that were searched again with twice the starts, 13 came out over 14 kJ/mol lower with outer waters, which is 2.5 powers of ten in a constant, and 13 as much higher. The largest fall was 25 kJ/mol. Of 925 searches of outer waters on ions that had several, 1 ended over 25 kJ/mol above their middle one, or the lower of two. Such a stray is left out, but wouldn't be noticed in a complex with a ligand, which nearly always has only one. In 189 reactions with no outer waters, ωB97M-V/def2-QZVPPD was 2.9 kJ/mol from the main method on average (4.2% of their free energies' mean size). In 189 reactions with no outer waters, ωB97M-V by Psi4 was 0.9 kJ/mol from the main method on average (1.3% of their free energies' mean size).", "runs": "The runs below include those on rival forms, whose warnings needn't apply to the forms that are used."}, "results": [{"model": "with 12 outer waters", "equation": "[MoO₂(OH)₂(H₂O)] + Cl⁻ + H⁺ ⇌ [MoO₂Cl(OH)(H₂O)₂]", "known_error": "We found too few measured constants of this sort to check it. As a rough guide, this is the check of our binding constants. Against 553 binding constants that were measured, or follow from measured constants, ωB97M-V's values with 12 outer waters were 2.5 powers of ten off on average (50% of their mean size), with a mean error of +1.8.", "scatter": "Independent searches of one solute's outer waters scatter by about 6 kJ/mol, which here is a standard deviation of about 1.4 in the value.", "log₁₀ K of exchange": {"ωB97M-V": 2.3, "PBE0-D3(BJ)": -0.3, "r²SCAN-D4": 0.0}}, {"model": "with no outer waters", "equation": "[MoO₂(OH)₂(H₂O)] + Cl⁻ + H⁺ ⇌ [MoO₂Cl(OH)(H₂O)₂]", "known_error": "We found too few measured constants of this sort to check it. As a rough guide, this is the check of our binding constants. Against 553 binding constants that were measured, or follow from measured constants, ωB97M-V's values with no outer waters were 9.3 powers of ten off on average (185% of their mean size), with a mean error of +9.3.", "log₁₀ K of exchange": {"ωB97M-V": 2.8, "PBE0-D3(BJ)": 5.2, "r²SCAN-D4": 4.8}, "in_another_continuum": {"ωB97M-V in C-PCM": 0.2}}], "free_energy's_parts_kJ_per_mol": {"ωB97M-V energy in a vacuum": -1459.8, "ωB97M-V SMD solvation": 255.1, "the protons' cited hydration": 1112.5, "B3LYP-D4 nuclear motion, with spin and symmetry": 76.3, "total with no outer waters": -15.9, "ωB97M-V change to the model with outer waters": 2.6, "total with 12 outer waters": -13.3}, "species": [{"species": "[MoO₂(OH)₂(H₂O)]", "spin": "singlet", "coordination_number": 5, "shape": "distorted trigonal bipyramidal", "opposite_each_other": ["H₂O and O"], "bonds_to_the_centre": [{"donor": "O", "B3LYP-D4_lengths_Å": [1.7, 1.703], "ωB97M-V_bond_orders": [1.75, 1.68]}, {"donor": "OH", "B3LYP-D4_lengths_Å": [1.896, 1.897], "ωB97M-V_bond_orders": [0.8, 0.8]}, {"donor": "H₂O", "B3LYP-D4_lengths_Å": [2.483], "ωB97M-V_bond_orders": [0.14]}], "ωB97M-V_charges_e": {"Mo": 1.93, "O, on average": -0.63, "OH, on average": -0.39, "H₂O": 0.1}, "most_positive_proton": {"on": "O", "ωB97M-V_charge_e": 0.43, "B3LYP-D4_bond_length_Å": 0.971}, "ωB97M-V_levels_eV": {"highest filled": -11.196, "lowest empty": 0.038}, "ωB97M-V_dipole_D": 10.47, "ωB97M-V_SMD_solvation_energy_kJ_per_mol": -120.3, "CCSD_T1_diagnostic": 0.0241, "B3LYP-D4_zero_point_energy_kJ_per_mol": 149.5, "symmetry_number": 1, "searched": {"relaxations by the learned potential": 264, "constitutions ranked by DFT": 19, "forms that DFT began to relax": 7}, "other_forms": [{"form": "[MoO₂(OH)₂]", "spin": "singlet", "shape": "tetrahedral", "donors": {"O": 2, "OH": 2}, "free_energy_above_it_with_no_outer_waters_kJ_per_mol": {"ωB97M-V": -6.1, "PBE0-D3(BJ)": -9.2, "r²SCAN-D4": -2.3, "LC-ωPBE-D3(BJ)": -9.4}}, {"form": "[MoO₂(OH)₂(H₂O)₂]", "spin": "singlet", "shape": "octahedral", "donors": {"O": 2, "OH": 2, "H₂O": 2}, "free_energy_above_it_with_no_outer_waters_kJ_per_mol": {"ωB97M-V": 10.7, "PBE0-D3(BJ)": 14.3, "r²SCAN-D4": 7.0, "LC-ωPBE-D3(BJ)": 12.9}}], "forms_compared_with_outer_waters": {"about": "Each is from its own search, and as DFT left it. Their free energies are by ωB97M-V and the learned potential's vibrations, and are unsure by about 10 kJ/mol. ", "forms": [{"form": "[MoO₂(OH)₂(H₂O)]", "spin": "singlet", "shape": "trigonal bipyramidal", "donors": {"O": 2, "OH": 2, "H₂O": 1}, "free_energy_kJ_per_mol": 0}, {"form": "[MoO₂(OH)₂(H₂O)₂]", "spin": "singlet", "shape": "octahedral", "donors": {"O": 2, "OH": 2, "H₂O": 2}, "free_energy_kJ_per_mol": 9}]}, "its_clusters_with_outer_waters": [{"hydrogen_bonds_given_to_the_outer_waters": 4, "hydrogen_bonds_taken_from_them": 5, "ωB97M-V_charge_on_them_e": 0.09, "B3LYP-D4_bonds_to_the_centre_Å": {"O": [1.704, 1.709], "OH": [1.871, 1.904], "H₂O": [2.471]}, "ωB97M-V_chemical_potential_less_that_with_no_outer_waters_kJ_per_mol": 11.8}, {"hydrogen_bonds_given_to_the_outer_waters": 4, "hydrogen_bonds_taken_from_them": 5, "ωB97M-V_charge_on_them_e": 0.13, "B3LYP-D4_bonds_to_the_centre_Å": {"O": [1.706, 1.715], "OH": [1.875, 1.879], "H₂O": [2.465]}, "ωB97M-V_chemical_potential_less_that_with_no_outer_waters_kJ_per_mol": 10.9}]}, {"species": "Cl⁻", "spin": "singlet", "ωB97M-V_most_negative_donor's_charge_e": -1.0, "ωB97M-V_levels_eV": {"highest filled": -8.9, "lowest empty": 2.17}, "ωB97M-V_dipole_D": 0.0, "ωB97M-V_SMD_solvation_energy_kJ_per_mol": -269.7, "CCSD_T1_diagnostic": 0.0066, "B3LYP-D4_zero_point_energy_kJ_per_mol": 0.0, "symmetry_number": 1, "its_clusters_with_outer_waters": [{"hydrogen_bonds_given_to_the_outer_waters": 0, "hydrogen_bonds_taken_from_them": 4, "ωB97M-V_charge_on_them_e": -0.25, "ωB97M-V_chemical_potential_less_that_with_no_outer_waters_kJ_per_mol": -32.2}, {"hydrogen_bonds_given_to_the_outer_waters": 0, "hydrogen_bonds_taken_from_them": 4, "ωB97M-V_charge_on_them_e": -0.27, "ωB97M-V_chemical_potential_less_that_with_no_outer_waters_kJ_per_mol": -30.5}, {"hydrogen_bonds_given_to_the_outer_waters": 0, "hydrogen_bonds_taken_from_them": 4, "ωB97M-V_charge_on_them_e": -0.26, "ωB97M-V_chemical_potential_less_that_with_no_outer_waters_kJ_per_mol": -31.9}]}, {"species": "[MoO₂Cl(OH)(H₂O)₂]", "spin": "singlet", "coordination_number": 6, "shape": "distorted octahedral", "opposite_each_other": ["Cl and OH", "H₂O and O", "H₂O and O"], "bonds_to_the_centre": [{"donor": "Cl", "B3LYP-D4_lengths_Å": [2.412], "ωB97M-V_bond_orders": [0.58]}, {"donor": "O", "B3LYP-D4_lengths_Å": [1.696, 1.699], "ωB97M-V_bond_orders": [1.79, 1.76]}, {"donor": "OH", "B3LYP-D4_lengths_Å": [1.91], "ωB97M-V_bond_orders": [0.78]}, {"donor": "H₂O", "B3LYP-D4_lengths_Å": [2.341, 2.375], "ωB97M-V_bond_orders": [0.19, 0.17]}], "ωB97M-V_charges_e": {"Mo": 1.78, "Cl": -0.52, "H₂O, on average": 0.13, "O, on average": -0.57, "OH": -0.38}, "most_positive_proton": {"on": "O", "ωB97M-V_charge_e": 0.436, "B3LYP-D4_bond_length_Å": 0.971}, "ωB97M-V_levels_eV": {"highest filled": -10.716, "lowest empty": -0.351}, "ωB97M-V_dipole_D": 12.65, "ωB97M-V_SMD_solvation_energy_kJ_per_mol": -135.0, "CCSD_T1_diagnostic": 0.0225, "B3LYP-D4_zero_point_energy_kJ_per_mol": 184.4, "symmetry_number": 1, "searched": {"relaxations by the learned potential": 264, "constitutions ranked by DFT": 11, "forms that DFT began to relax": 6}, "other_forms": [{"form": "[MoO₂Cl(OH)(H₂O)]", "spin": "singlet", "shape": "trigonal bipyramidal", "donors": {"Cl": 1, "O": 2, "OH": 1, "H₂O": 1}, "free_energy_above_it_with_no_outer_waters_kJ_per_mol": {"ωB97M-V": 10.3, "PBE0-D3(BJ)": 4.7, "r²SCAN-D4": 10.4, "LC-ωPBE-D3(BJ)": 9.1}}, {"form": "[MoO₂Cl(OH)]", "spin": "singlet", "shape": "tetrahedral", "donors": {"Cl": 1, "OH": 1, "O": 2}, "free_energy_above_it_with_no_outer_waters_kJ_per_mol": {"ωB97M-V": 6.2, "PBE0-D3(BJ)": -3.1, "r²SCAN-D4": 8.4, "LC-ωPBE-D3(BJ)": 2.4}}], "B3LYP-D4_harmonic_wavenumbers_cm⁻¹": "93 144 153 158 172 182 195 203 242 265 270 290 314 326 372 413 495 601 618 623 745 928 992 1573 1589 3739 3746 3750 3820 3822", "B3LYP-D4_atoms_Å": "Mo 0.000 0.000 0.000; Cl -1.659 -0.572 -1.654; O -1.467 -1.236 1.400; O 0.846 1.131 -0.938; O 0.480 0.647 1.732; O 0.881 -1.446 -0.137; O -1.720 1.527 0.438; H -1.710 -2.125 1.094; H -2.305 -0.801 1.632; H 0.222 0.084 2.483; H -1.843 1.746 1.377; H -2.606 1.368 0.075", "its_clusters_with_outer_waters": [{"hydrogen_bonds_given_to_the_outer_waters": 5, "hydrogen_bonds_taken_from_them": 3, "ωB97M-V_charge_on_them_e": 0.28, "B3LYP-D4_bonds_to_the_centre_Å": {"Cl": [2.46], "O": [1.711, 1.715], "OH": [1.887], "H₂O": [2.215, 2.253]}, "ωB97M-V_chemical_potential_less_that_with_no_outer_waters_kJ_per_mol": -10.6}], "the_first_cluster's_B3LYP-D4_atoms_Å": "Mo 0.000 0.000 0.000; Cl -2.286 0.711 -0.565; O -1.110 -1.413 1.360; O 0.726 1.322 -0.807; O 1.464 -0.465 1.095; O -0.017 -1.262 -1.160; O -0.531 1.267 1.737; H -1.457 -2.296 1.077; H -1.566 -1.148 2.195; H 1.430 -1.203 1.796; H 0.084 1.351 2.516; H -1.449 1.475 2.046; O -2.275 4.277 3.721; H -2.320 4.401 4.681; H -1.305 4.296 3.500; O -1.228 -3.608 -1.991; H -1.964 -3.390 -2.584; H -0.785 -2.749 -1.809; O 0.290 -4.579 2.220; H -0.511 -4.406 1.674; H -0.018 -5.133 2.953; O 0.172 -0.770 4.880; H -0.765 -0.738 4.566; H 0.134 -0.999 5.820; O 3.287 1.213 2.207; H 4.046 0.679 2.486; H 2.707 0.591 1.702; O -2.285 -0.655 3.702; H -2.633 0.249 3.509; H -3.035 -1.172 4.033; O -2.935 1.838 2.822; H -3.666 1.937 2.194; H -2.768 2.743 3.205; O -1.869 -3.887 0.621; H -1.736 -3.892 -0.363; H -2.780 -4.177 0.779; O 1.112 1.597 3.837; H 1.987 1.430 3.413; H 0.874 0.780 4.335; O 0.744 3.981 0.309; H 0.034 4.440 -0.165; H 0.725 3.068 -0.043; O 0.363 4.206 3.078; H 0.628 3.334 3.438; H 0.473 4.113 2.103; O 1.546 -2.247 2.978; H 1.047 -1.823 3.714; H 1.055 -3.073 2.751"}], "run_times": ["a search by a learned potential (OrbMol-v2, with a cheap continuum), with single points by B3LYP-D4 in C-PCM water in PySCF, 3 runs (3 to 13 atoms): 18 to 114 s each on 8 vCPUs (AMD EPYC).", "relaxation of the likeliest forms by B3LYP-D4 in C-PCM water, in PySCF, 3 runs (12 to 13 atoms): 57 to 240 s each on 8 vCPUs (AMD EPYC, Intel Xeon).", "a search by a learned potential (OrbMol-v2, with a cheap continuum), with single points and forces by B3LYP-D4 in C-PCM water in PySCF, 2 runs (15 to 16 atoms): 152 to 176 s each on 8 vCPUs (AMD EPYC).", "relaxation of the likeliest forms by B3LYP-D4 in C-PCM water, in PySCF (3 atoms): 17 s on 4 vCPUs (AMD EPYC).", "vibrations by B3LYP-D4 in C-PCM water, in PySCF, 5 runs (3 to 10 atoms): 5 to 241 s each on 4 vCPUs (AMD EPYC).", "def2-TZVPD single points in PySCF, in four functionals in SMD water, and in ωB97M-V also in C-PCM and a vacuum, 11 runs (1 to 13 atoms): 9 to 314 s each on 4 vCPUs (AMD EPYC, Intel Xeon).", "vibrations by B3LYP-D4 in C-PCM water, in PySCF, 2 runs (12 to 13 atoms): 142 to 215 s each on 16 vCPUs (AMD EPYC).", "a search for forms with more bound waters by a learned potential (OrbMol-v2, with a cheap continuum), with single points by B3LYP-D4 in C-PCM water in PySCF, 2 runs (15 to 16 atoms): 39 to 57 s each on 8 vCPUs (AMD EPYC, Intel Xeon).", "a search of outer waters by a learned potential (OrbMol-v2, with a cheap continuum), 8 runs (37 to 49 atoms): 419 to 981 s each on 32 vCPUs (AMD EPYC).", "relaxation with outer waters by B3LYP-D4 in C-PCM water, in PySCF, 13 runs (37 to 49 atoms): 310 to 1,346 s each on 16 vCPUs (AMD EPYC, Intel Xeon).", "a search of outer waters by a learned potential (OrbMol-v2, with a cheap continuum), with a closed-shell stand-in for the centre, 5 runs (46 to 49 atoms): 725 to 1,268 s each on 32 vCPUs (AMD EPYC, Intel Xeon).", "def2-TZVPD single points in PySCF, in three functionals in SMD water, 5 runs (46 to 49 atoms): 885 to 1,210 s each on 16 vCPUs (AMD EPYC, Intel Xeon).", "vibrations with outer waters by B3LYP-D4 in C-PCM water, in PySCF, 9 runs (37 to 48 atoms): 642 to 1,681 s each on 32 vCPUs (AMD EPYC).", "single point by B3LYP-D4 in C-PCM water, in PySCF (1 atoms): 11 s on 4 vCPUs (AMD EPYC).", "def2-TZVPD single points in PySCF, in three functionals in SMD water, 3 runs (37 atoms): 535 to 639 s each on 8 vCPUs (AMD EPYC, Intel Xeon)."]}